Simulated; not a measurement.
{"formula": "VO2", "space_group": "Pnma", "property": "band gap and magnetic moments under pressure", "method": {"name": "r²SCAN+U (U = 1 eV on V), from cells of slightly less and more volume with the shape and atoms relaxed, at 0 K", "program": "dft", "known_error": "In our tests of r²SCAN on nine mostly stiff crystals without moments, the gap's dE/d ln V was on average 1.0 eV from the measured one and its dE/dP 7 meV per GPa, though a soft crystal's error per GPa can be many times that, and those tests say nothing of a magnet's slopes."}, "notes": ["The remaining notes are on the crystal's structure and ground state.", "A crystal with this formula and space group has been made, but this one began from another, predicted structure, and needn't have the same arrangement of atoms.", "r²SCAN+U can choose the wrong magnetic order, or give one to a crystal that really has none.", "A U can give moments to a compound with one d electron that really has none, as it does the metal SrVO₃, and VO₂, whose ions really pair."], "caution": "The crystal's structure or ground state is in some doubt; see the notes after the results.", "structure": {"cell": {"a": 5.634, "b": 3.65, "c": 8.867}, "sites": [["V", "4c", -0.0284, 0.25, 0.1321], ["O", "4c", 0.203, 0.25, 0.2884], ["O", "4c", 0.4481, 0.25, 0.5818]], "relaxed_in": "r²SCAN+U (U = 1 eV on V)", "starting_structure": "a calculated one from the Alexandria database"}, "values": {"gap_slope_with_pressure_meV_per_GPa": null, "gap_slope_with_log_volume_eV": null, "least_direct_gap_slope_with_log_volume_eV": null, "log_moment_slope_with_log_volume": null, "hydrostatic_bulk_modulus_GPa": null}, "ground_state": {"method": "r²SCAN+U", "program": "dft", "energy_above_hull_meV_per_atom": 29, "band_gap_eV": 0.74, "magnetic_order": "ferromagnetic"}, "notes_on_the_results": {"notes": ["Under pressure the structure rearranges, with atoms moving by up to 0.16 Å, so the numbers that follow may be far off, and don't count as results. With 2% less and more volume (steps of 0.02 in ln V), and the shape and atoms relaxed, in the same magnetic order, the pressure changes by +0.08 and −0.16 GPa, which is a bulk modulus of 6.0 GPa. Each 1% of volume changes a by 0.79%, b by 0.12% and c by 0.09%. The r²SCAN+U gap changes by −23 meV when squeezed and by +46 meV when stretched. Those make no single slope. The squeezed side alone gives a dE/d ln V of 1.17 eV and the stretched side 2.28, and neither counts as a result. The least direct gap changes by −25 meV when squeezed and by +51 meV when stretched, so its dE/d ln V is 1.91 eV and its dE/dP is −317.6 meV per GPa. The integral of the spin density's size, which is 0.42 μB per atom, changes by −0.02% when squeezed and by +0.01% when stretched, so d ln m/d ln V is 0.01. The net moment doesn't change.", "The remaining notes are on the crystal's structure and ground state.", "The crystal's relaxation moved far from the starting structure.", "The crystal lies 29 meV per atom above another structure of this formula, one from our own calculations in space group P2_1/c.", "Another structure of this formula, a measured one (COD 3000344) in space group P2_1/c, lies 20 meV per atom below the crystal.", "The gap depends on the magnetic order: on the k-points of the final runs in r²SCAN+U, an order with opposed spins at +13.6 meV per V has a gap about 0.5 eV wider than the given order's."]}, "run_times": {"this_property": ["r²SCAN+U relaxation in a fixed cell, 8 runs (12 atoms, 210 k-points, spin-polarised): from 11 s (1 step) to 29 s (5 steps) on 16 vCPUs (AMD EPYC), summing to 3.4 min.", "r²SCAN+U single point with band energies, 3 runs (12 atoms, 210 k-points, spin-polarised): from 11 s (bands at 45 k-points) to 12 s (bands at 44 k-points) on 16 vCPUs (AMD EPYC), summing to 35 s.", "Together these used 63 vCPU-minutes."]}}